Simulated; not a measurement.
{"formula": "Sc3RhIn3Si2", "space_group": "P-62m", "property": "orbital make-up of the electronic states", "method": {"name": "r²SCAN, with Löwdin's projections of the states", "program": "our DFT code", "known_error": "In our tests on 61 crystals, our DFT code and VASP agreed within 0.05 eV on a centre and 1 point on a share nine times in ten, but another choice of orbitals often changes a share by 10 to 60% of itself, and typically moves a centre by 0.1 eV, or by 0.3 for an early metal's d and 0.7 for a metal's p."}, "notes": ["Our DFT code projects the states on free atoms' orbitals, made orthogonal by Löwdin's method, and our own script averages over energy, so counts and shares are approximate.", "A shell's centre is the mean energy of the middle 80% of its filled states, over all its element's atoms, and its marks are the means around their 10% and 90% points. Its count includes its share of the bonds, so a formally empty shell has one too.", "Energies are from the Fermi level, and states are counted down to −12 eV, or −17 for Sc 3d, In 5s, In 5p and Si 3p. A shell may have gaps between its marks, so its centre is a mean and needn't be a level. Weight in a distant band can pull a mark far out, and the centre too.", "Densities of states are of both spins, and are converged to about 5%, except beside narrow peaks and in dips. Those at the Fermi level are averaged over about 0.1 eV, so beside a steep edge they take in its tail.", "The rest of the states lies in shells that aren't named, such as most elements' outer s, or in no orbital, as between the atoms. Most metals' empty p shells aren't projected on, so their neighbours' counts and shares take in part of that weight.", "The d shell of Sc is wide enough to take in part of the neighbours' states, so its weight in the filled states and at the Fermi level can be too high.", "These states are calculated without spin–orbit coupling, which would split In 5p."], "values": {"filled_shells": {"Sc 3d": {"electrons_per_atom": 1.9, "centre_eV": -2.18, "lower_mark_eV": -6.0, "upper_mark_eV": -0.4}, "Rh 4d": {"electrons_per_atom": 8.4, "centre_eV": -2.82, "lower_mark_eV": -4.2, "upper_mark_eV": -1.7}, "In 5s": {"electrons_per_atom": 1.0, "centre_eV": -6.92, "lower_mark_eV": -10.0, "upper_mark_eV": -2.7}, "In 5p": {"electrons_per_atom": 2.3, "centre_eV": -3.9, "lower_mark_eV": -8.6, "upper_mark_eV": -1.1}, "Si 3p": {"electrons_per_atom": 3.2, "centre_eV": -3.36, "lower_mark_eV": -6.8, "upper_mark_eV": -1.5}}, "states_at_the_fermi_level_per_eV_per_atom": 0.3, "mean_states_per_eV_per_atom_in_ranges_from_the_fermi_level": {"−1.5 to 0 eV": 0.38, "−0.3 to 0 eV": 0.28, "0 to 0.3 eV": 0.41, "0 to 1.5 eV": 0.66}, "shares_at_the_fermi_level_percent": {"Sc 3d": 64, "In 5p": 16, "Rh 4d": 8, "Si 3p": 5, "In 5s": 1, "the rest": 7}, "states_at_the_fermi_level_per_eV_per_atom_of_its_element": {"Sc 3d": 0.58, "Rh 4d": 0.22, "In 5s": 0.012, "In 5p": 0.14, "Si 3p": 0.067}}, "structure": {"cell": {"a": 6.992, "c": 4.114}, "sites": [["Sc", "3f", 0.4074, 0, 0], ["Rh", "1a", 0, 0, 0], ["In", "3g", 0.7471, 0, 0.5], ["Si", "2d", "1/3", "2/3", 0.5]], "relaxed_in": "r²SCAN", "starting_structure": "a calculated one from the Alexandria database"}, "ground_state": {"method": "r²SCAN", "program": "our DFT code", "energy_above_hull_meV_per_atom": 114, "magnetic_order": "none"}, "notes_on_the_results": {"notes": ["Within 1.5 eV of the Fermi level the density of states, per eV and atom and averaged over about 0.1 eV, is highest (1.10) at +0.85 eV. Within 1.5 eV of the Fermi level it is lowest (0.26) at −0.65 eV."]}, "run_times": {"this_property": ["Our DFT code, r²SCAN single point with density of states (9 atoms, 324 k-points, 1,936-point k-mesh for the density of states): 23 s on 16 vCPUs (Intel Xeon)."]}}